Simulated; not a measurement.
{"material": "monolayer GaS on TaC(100)", "family": "contacts to monolayer semiconductors", "design": {"channel": "GaS", "contact": "TaC", "face": null}, "system": "monolayer GaS on TaC(100)", "channel": "GaS", "contact": "TaC", "contact_structure": "rock salt", "contact_face": "(100)", "method": "One unstrained sheet on a slab of the contact, relaxed in r²SCAN+rVV10 by our DFT code, with 0.1 eV of Gaussian smearing, from a structure that the learned potential PET-MAD had chosen and relaxed. The free sheet's HSE06 band edges, with spin–orbit shifts from r²SCAN in VASP, are placed by the electrostatic potential at the sheet's innermost atoms. The values are the cells' weighted mean.", "check_against_measurements": {"summary": "Against published spectra of 18 monolayers on clean conductors (such as those of Bruix et al.), hole barriers were 0.20 eV off (root mean square, and 0.64 at worst), and the change from one channel to another 0.13 eV off, while three monolayer transistors' electron barriers (Xing et al. and Liu et al.) were 0.16 to 0.63 eV under the calculated ones. The change from one contact to another is much less sure: in those spectra it was 0.23 eV off, no better than predicting no change (0.20), and in devices, mostly of thicker flakes that were calculated as one sheet, it was 0.34 eV off against 0.42, a gain that rests on one laboratory's series, with only 5 of 14 large calculated changes measured at half their size or more. One more measured contact gave no result, as its relaxation didn't settle. A later comparison, with one spectrum each of MoSSe, WSSe, PtTe₂, phosphorene, arsenene and PbI₂ (such as that of Sakano et al.), was worse: their hole barriers were 0.38 eV off (0.73 for phosphorene), and a change of channel 0.41 eV, against 0.73 for predicting none. Beyond those, only the dichalcogenides of Mo and W, PtSe₂, InSe and GaSe were compared. The other properties, the metallic compounds and most of the other contacts weren't.", "properties": {"electron barrier": {"bar": "missed, with an error of 0.23 eV in a change of contact in spectra, against 0.20 for predicting no change, though it met the bar in devices and, over all the spectra, for a change of channel", "least_change_taken_as_resolved": "0.45 eV"}, "hole barrier": {"bar": "missed, with an error of 0.23 eV in a change of contact in spectra, against 0.20 for predicting no change, though it met the bar in devices and, over all the spectra, for a change of channel", "least_change_taken_as_resolved": "0.45 eV"}}, "failed": {"a barrier's change between two contacts, against spectra": "an error in a change of 0.23 eV, against a bar of 0.40 and 0.20 for predicting no change, though it beat that against devices"}}, "limits": "This is an ideal, clean and static contact to an undoped sheet, unlike a metal that is evaporated straight onto one. The free sheet's edges are moved rigidly, which leaves out the contact's screening of the gap and the mixing of their states. Barriers read from transistors can be far lower. Only pure Fe, Co and Ni have spin, and no charge density wave is looked for, though a contact's free top layer can relax into one. The sheet can shift one thin slab's work function by up to about 0.3 eV.", "caution": "Some of these results are doubtful; see the notes after them.", "definitions": "The electron barrier is the sheet's conduction edge less the Fermi level, and the hole barrier the Fermi level less its valence edge. The spacing is between the two facing planes of atoms. The work of separation parts the two without letting either relax.", "free_sheet": {"structure": "GaSe type", "lattice_A": [3.576, 3.576], "ionisation_energy_eV": 6.808, "electron_affinity_eV": 3.534}, "values": {"electron_barrier_eV": 0.314, "hole_barrier_eV": 2.96, "work_function_of_slab_underside_eV": 3.637, "vacuum_level_change_on_adding_sheet_eV": 0.251, "rigid_work_of_separation_J_per_m2": 0.695, "spacing_between_outer_planes_A": 2.823}, "cells": [{"contact_thickness": "4 planes", "contact_strains": [-0.0065, -0.0167], "area_A2": 77.52, "weight": 0.5, "values": {"electron_barrier_eV": 0.309, "hole_barrier_eV": 2.966, "work_function_of_slab_underside_eV": 3.604, "vacuum_level_change_on_adding_sheet_eV": 0.281, "rigid_work_of_separation_J_per_m2": 0.672, "spacing_between_outer_planes_A": 2.847}, "largest_force_eV_per_A": 0.006, "structure_from_learned_potential": {"cell_A": [[0.0, 6.194, 0.0], [-12.516, -3.097, 0.0], [0.0, 0.0, 28.405]], "symbols": ["Ga", "Ga", "S", "S", "Ga", "Ga", "S", "S", "Ga", "Ga", "S", "S", "Ga", "Ga", "S", "S", "Ga", "Ga", "S", "S", "Ga", "Ga", "S", "S", "Ga", "Ga", "S", "S", "Ta", "Ta", "Ta", "Ta", "Ta", "Ta", "Ta", "Ta", "C", "C", "C", "C", "C", "C", "C", "C", "Ta", "Ta", "Ta", "Ta", "Ta", "Ta", "Ta", "Ta", "C", "C", "C", "C", "C", "C", "C", "C", "Ta", "Ta", "Ta", "Ta", "Ta", "Ta", "Ta", "Ta", "C", "C", "C", "C", "C", "C", "C", "C", "Ta", "Ta", "Ta", "Ta", "Ta", "Ta", "Ta", "Ta", "C", "C", "C", "C", "C", "C", "C", "C"], "positions_A": [[-15.658, 4.181, 20.286], [-15.658, 4.18, 17.836], [-15.657, 6.22, 21.405], [-15.656, 6.215, 16.658], [-12.054, 4.171, 20.279], [-12.04, 4.171, 17.823], [-12.089, 6.218, 21.385], [-12.126, 6.215, 16.674], [-13.88, 7.224, 20.287], [-13.886, 7.226, 17.83], [-13.86, 9.316, 21.32], [-13.844, 9.308, 16.801], [-8.476, 4.15, 20.28], [-8.463, 4.153, 17.823], [-8.52, 6.219, 21.35], [-8.572, 6.211, 16.724], [-10.321, 7.245, 20.281], [-10.336, 7.249, 17.823], [-10.278, 9.315, 21.347], [-10.228, 9.308, 16.728], [-4.916, 4.128, 20.286], [-4.912, 4.129, 17.829], [-4.94, 6.219, 21.32], [-4.956, 6.211, 16.798], [-6.744, 7.267, 20.278], [-6.76, 7.267, 17.821], [-6.709, 9.315, 21.382], [-6.67, 9.312, 16.674], [-0.018, -0.001, 13.671], [-3.127, -0.001, 13.668], [-6.235, -0.001, 13.672], [-9.356, 0.001, 13.692], [0.02, 3.098, 13.71], [-3.128, 3.098, 13.718], [-6.275, 3.098, 13.709], [-9.414, 3.097, 13.691], [-10.95, -1.548, 13.87], [-1.564, 1.548, 13.869], [-4.693, 1.548, 13.869], [-7.823, 1.549, 13.87], [-10.948, 1.548, 13.872], [-1.564, 4.646, 13.872], [-4.694, 4.646, 13.872], [-7.824, -1.549, 13.872], [-10.951, 1.548, 11.508], [-1.564, 4.645, 11.508], [-4.693, 4.645, 11.508], [-7.822, -1.548, 11.508], [-10.951, -1.548, 11.508], [-1.564, 1.548, 11.508], [-4.693, 1.548, 11.508], [-7.822, 1.548, 11.508], [-9.387, 3.097, 11.612], [0.0, 0.0, 11.612], [-3.129, 0.0, 11.612], [-6.258, 0.0, 11.612], [-9.387, 0.0, 11.612], [0.0, 3.097, 11.612], [-3.129, 3.097, 11.612], [-6.258, 3.097, 11.612], [-9.387, 0.0, 9.402], [0.0, 3.097, 9.402], [-3.129, 3.097, 9.402], [-6.258, 3.097, 9.402], [-9.387, 3.097, 9.402], [0.0, 0.0, 9.402], [-3.129, 0.0, 9.402], [-6.258, 0.0, 9.402], [-7.822, 1.548, 9.277], [-10.951, 1.548, 9.277], [-1.564, 4.645, 9.277], [-4.693, 4.645, 9.277], [-7.822, -1.548, 9.277], [-10.951, -1.548, 9.277], [-1.564, 1.548, 9.277], [-4.693, 1.548, 9.277], [-7.822, -1.548, 7.225], [-10.951, -1.548, 7.225], [-1.564, 1.548, 7.225], [-4.693, 1.548, 7.225], [-7.822, 1.548, 7.225], [-10.951, 1.548, 7.225], [-1.564, 4.645, 7.225], [-4.693, 4.645, 7.225], [-6.258, 0.0, 7.0], [-9.387, 0.0, 7.0], [0.0, 3.097, 7.0], [-3.129, 3.097, 7.0], [-6.258, 3.097, 7.0], [-9.387, 3.097, 7.0], [0.0, 0.0, 7.0], [-3.129, 0.0, 7.0]]}, "structure_after_dft": {"cell_A": [[0.0, 6.194, 0.0], [-12.516, -3.097, 0.0], [0.0, 0.0, 28.405]], "symbols": ["Ga", "Ga", "S", "S", "Ga", "Ga", "S", "S", "Ga", "Ga", "S", "S", "Ga", "Ga", "S", "S", "Ga", "Ga", "S", "S", "Ga", "Ga", "S", "S", "Ga", "Ga", "S", "S", "Ta", "Ta", "Ta", "Ta", "Ta", "Ta", "Ta", "Ta", "C", "C", "C", "C", "C", "C", "C", "C", "Ta", "Ta", "Ta", "Ta", "Ta", "Ta", "Ta", "Ta", "C", "C", "C", "C", "C", "C", "C", "C", "Ta", "Ta", "Ta", "Ta", "Ta", "Ta", "Ta", "Ta", "C", "C", "C", "C", "C", "C", "C", "C", "Ta", "Ta", "Ta", "Ta", "Ta", "Ta", "Ta", "Ta", "C", "C", "C", "C", "C", "C", "C", "C"], "positions_A": [[-15.66, 4.178, 20.161], [-15.658, 4.132, 17.73], [-15.66, 6.224, 21.28], [-15.656, 6.194, 16.595], [-12.058, 4.172, 20.164], [-12.03, 4.136, 17.731], [-12.09, 6.225, 21.265], [-12.135, 6.195, 16.603], [-13.883, 7.233, 20.178], [-13.888, 7.207, 17.75], [-13.864, 9.324, 21.202], [-13.828, 9.279, 16.695], [-8.48, 4.156, 20.169], [-8.454, 4.13, 17.737], [-8.522, 6.226, 21.232], [-8.587, 6.19, 16.637], [-10.323, 7.252, 20.169], [-10.343, 7.226, 17.737], [-10.282, 9.323, 21.232], [-10.211, 9.286, 16.64], [-4.92, 4.137, 20.177], [-4.909, 4.111, 17.75], [-4.941, 6.228, 21.202], [-4.973, 6.183, 16.692], [-6.746, 7.27, 20.163], [-6.768, 7.232, 17.731], [-6.713, 9.322, 21.264], [-6.661, 9.291, 16.604], [-0.018, -0.001, 13.701], [-3.128, -0.001, 13.69], [-6.239, -0.001, 13.702], [-9.364, -0.001, 13.726], [0.013, 3.097, 13.742], [-3.129, 3.098, 13.746], [-6.272, 3.097, 13.741], [-9.41, 3.096, 13.724], [-10.952, -1.548, 13.86], [-1.565, 1.549, 13.861], [-4.693, 1.549, 13.861], [-7.822, 1.548, 13.86], [-10.953, 1.547, 13.859], [-1.566, 4.644, 13.858], [-4.692, 4.644, 13.859], [-7.821, -1.55, 13.859], [-10.951, 1.548, 11.534], [-1.564, 4.645, 11.534], [-4.693, 4.645, 11.534], [-7.822, -1.548, 11.534], [-10.951, -1.548, 11.534], [-1.564, 1.548, 11.534], [-4.693, 1.548, 11.534], [-7.822, 1.548, 11.534], [-9.387, 3.097, 11.65], [0.0, 0.0, 11.65], [-3.129, 0.0, 11.65], [-6.258, 0.0, 11.65], [-9.387, 0.0, 11.65], [0.0, 3.097, 11.65], [-3.129, 3.097, 11.65], [-6.258, 3.097, 11.65], [-9.387, 0.0, 9.456], [0.0, 3.097, 9.456], [-3.129, 3.097, 9.456], [-6.258, 3.097, 9.456], [-9.387, 3.097, 9.456], [0.0, 0.0, 9.456], [-3.129, 0.0, 9.456], [-6.258, 0.0, 9.456], [-7.822, 1.548, 9.306], [-10.951, 1.548, 9.306], [-1.564, 4.645, 9.306], [-4.693, 4.645, 9.306], [-7.822, -1.548, 9.306], [-10.951, -1.548, 9.306], [-1.564, 1.548, 9.306], [-4.693, 1.548, 9.306], [-7.822, -1.548, 7.262], [-10.951, -1.548, 7.262], [-1.564, 1.548, 7.262], [-4.693, 1.548, 7.262], [-7.822, 1.548, 7.262], [-10.951, 1.548, 7.262], [-1.564, 4.645, 7.262], [-4.693, 4.645, 7.262], [-6.258, 0.0, 7.06], [-9.387, 0.0, 7.06], [0.0, 3.097, 7.06], [-3.129, 3.097, 7.06], [-6.258, 3.097, 7.06], [-9.387, 3.097, 7.06], [0.0, 0.0, 7.06], [-3.129, 0.0, 7.06]]}}, {"contact_thickness": "5 planes", "contact_strains": [-0.0065, -0.0167], "area_A2": 77.52, "weight": 0.5, "values": {"electron_barrier_eV": 0.319, "hole_barrier_eV": 2.955, "work_function_of_slab_underside_eV": 3.67, "vacuum_level_change_on_adding_sheet_eV": 0.221, "rigid_work_of_separation_J_per_m2": 0.718, "spacing_between_outer_planes_A": 2.798}, "largest_force_eV_per_A": 0.021, "structure_from_learned_potential": {"cell_A": [[0.0, 6.194, 0.0], [-12.516, -3.097, 0.0], [0.0, 0.0, 30.654]], "symbols": ["Ga", "Ga", "S", "S", "Ga", "Ga", "S", "S", "Ga", "Ga", "S", "S", "Ga", "Ga", "S", "S", "Ga", "Ga", "S", "S", "Ga", "Ga", "S", "S", "Ga", "Ga", "S", "S", "Ta", "Ta", "Ta", "Ta", "Ta", "Ta", "Ta", "Ta", "C", "C", "C", "C", "C", "C", "C", "C", "Ta", "Ta", "Ta", "Ta", "Ta", "Ta", "Ta", "Ta", "C", "C", "C", "C", "C", "C", "C", "C", "Ta", "Ta", "Ta", "Ta", "Ta", "Ta", "Ta", "Ta", "C", "C", "C", "C", "C", "C", "C", "C", "Ta", "Ta", "Ta", "Ta", "Ta", "Ta", "Ta", "Ta", "C", "C", "C", "C", "C", "C", "C", "C", "Ta", "Ta", "Ta", "Ta", "Ta", "Ta", "Ta", "Ta", "C", "C", "C", "C", "C", "C", "C", "C"], "positions_A": [[-15.641, 4.175, 22.533], [-15.642, 4.182, 20.084], [-15.642, 6.213, 23.654], [-15.643, 6.216, 18.903], [-12.038, 4.163, 22.526], [-12.027, 4.171, 20.07], [-12.076, 6.211, 23.632], [-12.113, 6.215, 18.922], [-13.868, 7.216, 22.534], [-13.872, 7.226, 20.077], [-13.844, 9.308, 23.566], [-13.83, 9.308, 19.05], [-8.46, 4.141, 22.53], [-8.45, 4.151, 20.071], [-8.506, 6.211, 23.598], [-8.555, 6.211, 18.977], [-10.308, 7.238, 22.53], [-10.321, 7.249, 20.072], [-10.262, 9.308, 23.598], [-10.215, 9.308, 18.975], [-4.901, 4.119, 22.534], [-4.9, 4.128, 20.077], [-4.924, 6.212, 23.566], [-4.939, 6.211, 19.051], [-6.73, 7.26, 22.526], [-6.743, 7.269, 20.07], [-6.693, 9.307, 23.632], [-6.658, 9.312, 18.921], [-0.02, -0.002, 15.907], [-3.127, -0.002, 15.901], [-6.234, -0.002, 15.907], [-9.354, -0.0, 15.932], [0.021, 3.097, 15.952], [-3.127, 3.097, 15.961], [-6.276, 3.098, 15.953], [-9.416, 3.097, 15.931], [-10.951, -1.549, 16.119], [-1.564, 1.546, 16.119], [-4.693, 1.546, 16.119], [-7.822, 1.548, 16.118], [-10.948, 1.547, 16.119], [-1.563, 4.646, 16.121], [-4.693, 4.646, 16.122], [-7.824, -1.55, 16.12], [-10.951, 1.548, 13.768], [-1.564, 4.645, 13.768], [-4.693, 4.645, 13.768], [-7.822, -1.548, 13.768], [-10.951, -1.548, 13.768], [-1.564, 1.548, 13.768], [-4.693, 1.548, 13.768], [-7.822, 1.548, 13.768], [-9.387, 3.097, 13.834], [0.0, 0.0, 13.834], [-3.129, 0.0, 13.834], [-6.258, 0.0, 13.834], [-9.387, 0.0, 13.834], [0.0, 3.097, 13.834], [-3.129, 3.097, 13.834], [-6.258, 3.097, 13.834], [-9.387, 0.0, 11.578], [0.0, 3.097, 11.578], [-3.129, 3.097, 11.578], [-6.258, 3.097, 11.578], [-9.387, 3.097, 11.578], [0.0, 0.0, 11.578], [-3.129, 0.0, 11.578], [-6.258, 0.0, 11.578], [-7.822, 1.548, 11.564], [-10.951, 1.548, 11.564], [-1.564, 4.645, 11.564], [-4.693, 4.645, 11.564], [-7.822, -1.548, 11.564], [-10.951, -1.548, 11.564], [-1.564, 1.548, 11.564], [-4.693, 1.548, 11.564], [-7.822, -1.548, 9.382], [-10.951, -1.548, 9.382], [-1.564, 1.548, 9.382], [-4.693, 1.548, 9.382], [-7.822, 1.548, 9.382], [-10.951, 1.548, 9.382], [-1.564, 4.645, 9.382], [-4.693, 4.645, 9.382], [-6.258, 0.0, 9.304], [-9.387, 0.0, 9.304], [0.0, 3.097, 9.304], [-3.129, 3.097, 9.304], [-6.258, 3.097, 9.304], [-9.387, 3.097, 9.304], [0.0, 0.0, 9.304], [-3.129, 0.0, 9.304], [-6.258, 3.097, 7.231], [-9.387, 3.097, 7.231], [0.0, 0.0, 7.231], [-3.129, 0.0, 7.231], [-6.258, 0.0, 7.231], [-9.387, 0.0, 7.231], [0.0, 3.097, 7.231], [-3.129, 3.097, 7.231], [-4.693, 4.645, 7.0], [-7.822, -1.548, 7.0], [-10.951, -1.548, 7.0], [-1.564, 1.548, 7.0], [-4.693, 1.548, 7.0], [-7.822, 1.548, 7.0], [-10.951, 1.548, 7.0], [-1.564, 4.645, 7.0]]}, "structure_after_dft": {"cell_A": [[0.0, 6.194, 0.0], [-12.516, -3.097, 0.0], [0.0, 0.0, 30.654]], "symbols": ["Ga", "Ga", "S", "S", "Ga", "Ga", "S", "S", "Ga", "Ga", "S", "S", "Ga", "Ga", "S", "S", "Ga", "Ga", "S", "S", "Ga", "Ga", "S", "S", "Ga", "Ga", "S", "S", "Ta", "Ta", "Ta", "Ta", "Ta", "Ta", "Ta", "Ta", "C", "C", "C", "C", "C", "C", "C", "C", "Ta", "Ta", "Ta", "Ta", "Ta", "Ta", "Ta", "Ta", "C", "C", "C", "C", "C", "C", "C", "C", "Ta", "Ta", "Ta", "Ta", "Ta", "Ta", "Ta", "Ta", "C", "C", "C", "C", "C", "C", "C", "C", "Ta", "Ta", "Ta", "Ta", "Ta", "Ta", "Ta", "Ta", "C", "C", "C", "C", "C", "C", "C", "C", "Ta", "Ta", "Ta", "Ta", "Ta", "Ta", "Ta", "Ta", "C", "C", "C", "C", "C", "C", "C", "C"], "positions_A": [[-15.642, 4.161, 22.391], [-15.641, 4.141, 19.957], [-15.642, 6.202, 23.518], [-15.642, 6.196, 18.827], [-12.036, 4.157, 22.397], [-12.008, 4.145, 19.962], [-12.073, 6.206, 23.503], [-12.126, 6.195, 18.837], [-13.867, 7.211, 22.414], [-13.875, 7.205, 19.985], [-13.844, 9.305, 23.431], [-13.803, 9.276, 18.938], [-8.459, 4.138, 22.404], [-8.434, 4.133, 19.97], [-8.507, 6.208, 23.467], [-8.583, 6.188, 18.874], [-10.309, 7.236, 22.404], [-10.333, 7.231, 19.969], [-10.261, 9.305, 23.468], [-10.185, 9.286, 18.874], [-4.901, 4.114, 22.414], [-4.893, 4.108, 19.985], [-4.924, 6.208, 23.43], [-4.963, 6.179, 18.939], [-6.733, 7.254, 22.396], [-6.76, 7.241, 19.961], [-6.695, 9.303, 23.503], [-6.642, 9.292, 18.837], [-0.028, -0.0, 15.981], [-3.129, -0.0, 15.965], [-6.23, -0.0, 15.981], [-9.353, -0.0, 16.011], [0.019, 3.098, 16.03], [-3.129, 3.098, 16.035], [-6.276, 3.098, 16.03], [-9.42, 3.097, 16.011], [-10.952, -1.549, 16.148], [-1.566, 1.548, 16.152], [-4.692, 1.548, 16.152], [-7.821, 1.548, 16.148], [-10.953, 1.547, 16.146], [-1.566, 4.645, 16.146], [-4.692, 4.645, 16.146], [-7.82, -1.549, 16.146], [-10.951, 1.548, 13.874], [-1.564, 4.645, 13.874], [-4.693, 4.645, 13.874], [-7.822, -1.548, 13.874], [-10.951, -1.548, 13.874], [-1.564, 1.548, 13.874], [-4.693, 1.548, 13.874], [-7.822, 1.548, 13.874], [-9.387, 3.097, 13.863], [0.0, 0.0, 13.863], [-3.129, 0.0, 13.863], [-6.258, 0.0, 13.863], [-9.387, 0.0, 13.863], [0.0, 3.097, 13.863], [-3.129, 3.097, 13.863], [-6.258, 3.097, 13.863], [-9.387, 0.0, 11.623], [0.0, 3.097, 11.623], [-3.129, 3.097, 11.623], [-6.258, 3.097, 11.623], [-9.387, 3.097, 11.623], [0.0, 0.0, 11.623], [-3.129, 0.0, 11.623], [-6.258, 0.0, 11.623], [-7.822, 1.548, 11.634], [-10.951, 1.548, 11.634], [-1.564, 4.645, 11.634], [-4.693, 4.645, 11.634], [-7.822, -1.548, 11.634], [-10.951, -1.548, 11.634], [-1.564, 1.548, 11.634], [-4.693, 1.548, 11.634], [-7.822, -1.548, 9.408], [-10.951, -1.548, 9.408], [-1.564, 1.548, 9.408], [-4.693, 1.548, 9.408], [-7.822, 1.548, 9.408], [-10.951, 1.548, 9.408], [-1.564, 4.645, 9.408], [-4.693, 4.645, 9.408], [-6.258, 0.0, 9.391], [-9.387, 0.0, 9.391], [0.0, 3.097, 9.391], [-3.129, 3.097, 9.391], [-6.258, 3.097, 9.391], [-9.387, 3.097, 9.391], [0.0, 0.0, 9.391], [-3.129, 0.0, 9.391], [-6.258, 3.097, 7.288], [-9.387, 3.097, 7.288], [0.0, 0.0, 7.288], [-3.129, 0.0, 7.288], [-6.258, 0.0, 7.288], [-9.387, 0.0, 7.288], [0.0, 3.097, 7.288], [-3.129, 3.097, 7.288], [-4.693, 4.645, 7.076], [-7.822, -1.548, 7.076], [-10.951, -1.548, 7.076], [-1.564, 1.548, 7.076], [-4.693, 1.548, 7.076], [-7.822, 1.548, 7.076], [-10.951, 1.548, 7.076], [-1.564, 4.645, 7.076]]}}], "notes_on_the_results": {"notes": ["some of the sheet's atoms lie about a bond's length from the contact's, so mixed states may lie in its gap"]}, "run_times": ["starting structure from the learned potential PET-MAD, 2 runs (92 to 108 atoms): 46 to 70 s each on 16 vCPUs (AMD EPYC).", "r²SCAN+rVV10 relaxation in our DFT code (92 atoms): 496 s on 16 vCPUs (AMD EPYC).", "r²SCAN+rVV10 single point in our DFT code, 2 runs (92 to 108 atoms): 103 to 195 s each on 60 vCPUs (AMD EPYC, Intel Xeon).", "r²SCAN+rVV10 single points on the whole and its two parts in our DFT code (92 atoms): 620 s on 16 vCPUs (Intel Xeon).", "r²SCAN+rVV10 relaxation in our DFT code (108 atoms): 364 s on 60 vCPUs (AMD EPYC).", "r²SCAN+rVV10 single points on the whole and its two parts in our DFT code (108 atoms): 114 s on 60 vCPUs (AMD EPYC)."]}